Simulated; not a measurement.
{"formula": "K3Ce2DySe6", "space_group": "C2/m", "property": "Bader charges", "method": {"name": "r²SCAN+rVV10, with Bader's analysis of the density", "program": "our DFT code", "known_error": "In our tests on ten compounds of lanthanides with 4f in the core, our DFT code's charge on the lanthanide was 0.03 to 0.08 e higher than VASP's, and no other element's differed by more."}, "notes": ["A Bader charge is not an oxidation state: in a salt it's usually smaller, and in an alloy it also counts how the atoms share the space.", "Our own script averages the atoms' charges, and gives any maximum of the density on a bond between two like atoms of a non-metal or metalloid to those atoms.", "The remaining notes are on the crystal's structure and ground state.", "Dy is calculated as trivalent, with its 4f electrons held in the core, so their moment and levels are left out. Its PAW file is pslibrary's, regenerated with an added f projector that was set by agreement with VASP.", "r²SCAN leaves the 4f electron of trivalent Ce at the Fermi level, which can make an insulator a metal. A partly filled 4f shell has several states in r²SCAN, and a calculation can end in one that is up to 0.1 eV per atom above the lowest.", "r²SCAN+rVV10 can choose the wrong magnetic order, or give one to a crystal that really has none."], "caution": "The crystal's structure or ground state is in some doubt; see the notes after the results.", "values": {"mean_charges_e": {"K": 0.8, "Ce": 1.81, "Dy": 1.9, "Se": -1.32}, "mean_basin_volumes_Å3": {"K": 21.5, "Ce": 21.4, "Dy": 16.8, "Se": 39.7}}, "structure": {"cell": {"a": 7.449, "b": 12.902, "c": 7.942, "beta": 108.24}, "sites": [["K", "2a", 0, 0, 0], ["K", "4g", 0, 0.3316, 0], ["Ce", "4h", 0, 0.1665, 0.5], ["Dy", "2d", 0, 0.5, 0.5], ["Se", "4i", 0.2472, 0, 0.7118], ["Se", "8j", 0.2323, 0.3382, 0.7114]], "relaxed_in": "r²SCAN+rVV10", "starting_structure": "a calculated one from the Alexandria database"}, "ground_state": {"method": "r²SCAN+rVV10", "program": "our DFT code", "energy_above_hull_meV_per_atom": 4, "magnetic_order_without_the_4f_moments_of_Dy": "antiferromagnetic", "kind_of_order_is_decided_in_this_method": false}, "notes_on_the_results": {"notes": ["The remaining notes are on the crystal's structure and ground state.", "The magnetic order is undecided, since the lowest states are too close to rank with confidence.", "The gap depends on the order: in r²SCAN+rVV10 and on the same k-points, another state, with a net moment of 2.0 μB per formula unit, has a gap that is 0.09 eV narrower.", "Beside the open 4f shell of trivalent Ce, the gap in r²SCAN+rVV10 usually opens at the 4f levels, and one of this size was typically a third of HSE06's in our tests."]}, "run_times": {"this_property": ["Our DFT code, r²SCAN+rVV10 single point with Bader charges (12 atoms, 108 k-points, spin-polarised): 49 s on 16 vCPUs (AMD EPYC)."]}}